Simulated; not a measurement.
{"formula": "CaPd3Ti4O12", "space_group": "Im-3", "property": "electronic permittivity and Born charges", "method": {"name": "HSE06 perturbation theory, with the ions held, on the structure from r²SCAN", "program": "dft", "known_error": "In our tests of HSE06 on 19 crystals without moments, the electronic permittivity was typically 2% from the measured one, and at worst 35% too low."}, "notes": ["The indices and the reflectance, at normal incidence, hold well below the gap and above the vibrations, and the polarisability is by Clausius and Mossotti's relation.", "Tensors have x along a and y in the plane of a and b, and a Born tensor is that of the atom at its site's listed position, with a row for each direction of the field.", "The remaining notes are on the crystal's structure and ground state.", "The measured crystal that matches it was made under high pressure, and may be only metastable at normal pressure."], "caution": "Some of these results are doubtful; see the notes after them.", "structure": {"cell": {"a": 7.494}, "sites": [["Ca", "2a", 0, 0, 0], ["Pd", "6b", 0, 0.5, 0.5], ["Ti", "8c", 0.25, 0.25, 0.25], ["O", "24g", 0, 0.179, 0.2947]], "relaxed_in": "r²SCAN", "starting_structure": "a measured one from the Crystallography Open Database"}, "values": {"electronic_permittivity": 6.69, "refractive_index": 2.59, "principal_refractive_indices": [2.587, 2.587, 2.587], "birefringence": 0.0, "reflectance_below_the_gap": 0.196, "electronic_polarisability_Å3_per_formula_unit": 32.9, "electronic_permittivity_tensor": [[6.69, 0, 0], [0, 6.69, 0], [0, 0, 6.69]], "born_charges_e": [{"site": "Ca", "mean": 2.51}, {"site": "Pd", "mean": 1.71, "tensor": [[2.66, 0, 0], [0, 0.38, 0], [0, 0, 2.09]]}, {"site": "Ti", "mean": 7.0, "tensor": [[7.0, -0.05, -0.05], [-0.05, 7.0, -0.05], [-0.05, -0.05, 7.0]]}, {"site": "O", "mean": -2.97, "tensor": [[-4.55, 0, 0], [0, -2.17, 0.47], [0, 0.77, -2.19]]}]}, "ground_state": {"method": "r²SCAN", "program": "dft", "energy_above_hull_meV_per_atom": 80, "magnetic_order": "none"}, "notes_on_the_results": {"notes": ["Where the gap without exact exchange is narrow or closed, as it is here, HSE06's electronic permittivity can be far off.", "The structure's stability wasn't tested in HSE06. In r²SCAN a vibration at Γ is imaginary, at 95i cm⁻¹.", "The remaining notes are on the crystal's structure and ground state.", "In our tests on compounds of Rh, Ir, Pd, Pt or Au with oxygen or a halogen, so narrow a gap in r²SCAN was typically 45 to 65% narrower than HSE06's, which may itself be too wide."]}, "run_times": {"this_property": ["HSE06 single point (20 atoms, 32 k-points): 26 s on 16 vCPUs (AMD EPYC).", "HSE06 DFPT permittivity and Born charges with their ground state (20 atoms, 32 k-points): 2.6 min on 16 vCPUs (AMD EPYC).", "Together these used 49 vCPU-minutes."]}}